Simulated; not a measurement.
{"title": "Co-reactant's ligand exchange, on hydroxylated bixbyite In₂O₃(111), with 3.4 bridging OH per nm²: first InCl₃ monomer binds at O–H and loses Cl as HCl; and in this step H₂O replaces the grafted group's Cl with OH, releasing HCl", "sort": "co-reactant's ligand exchange", "process": "Steps of this sort occur in a co-reactant's half-cycle of atomic layer deposition. These molecules and this surface are one of many combinations that were calculated for comparison, and need not be a working process.", "equation": "O–InCl₂* + H₂O → O–InCl(OH)* + HCl", "notation": "A star marks what is bound to the surface. The atoms before a grafted atom count the surface's hydrogens that its ligands have taken, and it may be bonded to more.", "surface": "hydroxylated bixbyite In₂O₃(111), with 3.4 bridging OH per nm², carrying the product of O–H* + InCl₃ → O–InCl₂* + HCl. Its In atom is bonded to one O and one OH of the face's own", "molecules": ["InCl₃, indium trichloride", "H₂O, water", "HCl, hydrogen chloride"], "series": [{"series": "on several surfaces: first InCl₃ monomer binds at X–H and loses Cl as HCl; and in this step H₂O replaces the grafted group's Cl with OH, releasing HCl", "what_changes": "the surface", "here": "hydroxylated bixbyite In₂O₃(111), with 3.4 bridging OH per nm²"}, {"series": "on hydroxylated bixbyite In₂O₃(111), with 3.4 bridging OH per nm²: first InL₃ binds at O–H and loses L as HL; and in this step H₂O replaces the grafted group's L with OH, releasing HL", "what_changes": "the ligand L", "here": "Cl"}], "method": {"slab": "The slab was cut from the bulk crystal, with 3 trilayers, of which the lowest is held. Water was split on it, at places that were sought with the learned potential PET-MAD and ranked in r²SCAN+rVV10. Its back has the same ending, which is held too. The cell has r²SCAN+rVV10's own lattice constants. For this record DFT relaxed all but the 49 held atoms of the slab's 140 (In₄₉H₁₁O₇₈Cl₂), in a periodic cell of 14.32 by 14.32 Å at 120° (1.78 nm²) that is 27.5 Å high.", "dft": "Plane-wave PAW DFT in our DFT code, with a cutoff of 540 eV (around which the plane waves fade out), the Γ point alone, Gaussian smearing of 0.01 eV and a dipole correction. Each gas is one molecule in a box, at the same cutoff. Structures were converged on r²SCAN+rVV10's own forces, to 0.03 eV/Å unless a doubt says otherwise, by our optimiser, in which a learned potential only chooses the next point. Each energy is then a single point with a search for lower electronic states, magnetic ones included. The values in HSE06-D3(BJ), rev-vdW-DF2, RPBE and ωB97M-V are such single points on r²SCAN+rVV10's structures, and not those methods' own minima or saddles. RPBE has no dispersion term, so can put a state that dispersion binds, as it does a large adsorbed molecule, far too high.", "search": "Paths were searched with the potential PET-MAD (PET-MAD-S 1.6, learned from r²SCAN without spin), with D3(BJ) added. From 6 choices of reacting atoms it relaxed 222 poses with the bonds half made, tried to climb from 43 of them to saddles, and drove the bonds from 20 other starts, and found 15 paths, repeats included. The choices were of these sorts: at the grafted In, with the molecule's hydrogen going straight to the Cl; at the grafted In, with the molecule's proton passed on by an OH bonded to three In; at the grafted In, with the molecule's proton passed on by an OH bonded to two In. A second learned potential made 152 further searches for saddles and relaxed 200 poses of the adsorbed gas. The path that is given began as the second potential's proposal. 4 of the lowest paths were then tried in DFT. The record gives one that runs downhill from the gas if there is one, and otherwise the lowest, preferring those without side reactions. Each saddle has a negative curvature in DFT, and was followed down on both sides. A lower path, or another reaction altogether, may exist. Any barrier between the gas and the path's start wasn't searched for in DFT.", "zero_point_terms": "They are harmonic, from the vibrations of 9 atoms at and around the reacting bonds, with all the others held. Each is for r²SCAN+rVV10's own states, and needn't suit a method whose value is between others.", "warnings": "The optimiser's points go through the program's interface for dynamics, which can warn of a trajectory's energy whenever the search jumps to an unrelated structure. A real change of electronic state at a given structure shows against its single point, and is then listed as a doubt."}, "known_errors": ["This sort of step missed our check against measurements. Against 4 measured apparent activation energies, of silanes with silica's OH and of water with Al–CH₃, with zero-point terms added, r²SCAN+rVV10 was off by 0.27 eV on average (31% of their mean size), and too low in 2. On the same structures the error was 0.26 eV (30%) in HSE06-D3(BJ), 0.28 eV (33%) in rev-vdW-DF2, 0.48 eV (56%) in RPBE. Of 5 differences over 0.3 eV between those cases, r²SCAN+rVV10 had the right sign in 3, and was off by 0.45 eV (55%) on average. One reference was measured in supercritical CO₂, and one is our slope through two measured rates. No barrier of a metal precursor, or on a nitride, was checked. As a rough test of energies, one molecule's ligand exchanges in r²SCAN+rVV10 released this share of a whole cycle's measured heat, which includes the film's condensation: 72% for Al₂O₃.", "In 97 random steps of this kind, searched with one potential, a second search with twice the tries found a path more than 0.1 eV lower, or one with no barrier, in 16, where barriers averaged 0.9 eV. Three slower ones hadn't ended, and neither search can find a mechanism that wasn't among its routes.", "On our structures, mostly of non-metals, VASP's single points repeated 133 of r²SCAN+rVV10's barriers to 0.008 eV on average (1% of their mean size), and 159 reaction energies to 0.012 eV (1%). A finer k-mesh moved such values by under 0.01 eV on average (under 1%), and by 0.17 eV at most.", "Energies are electronic ones, extrapolated to no smearing, with no zero-point, thermal or entropy terms and no spin–orbit coupling. They hold for this slab and coverage, and the slab's size wasn't varied for this case."], "doubts": ["Some of these results are doubtful; see the notes after them."], "reacting_bonds": {"site_and_mechanism": "at the grafted In, with the molecule's hydrogen going straight to the Cl", "bonds_to_form": ["H142–Cl139", "In138–O141"], "bonds_to_break": ["O141–H142"], "bonds_free_to_break_or_stay": ["In138–Cl139"]}, "outcome": "One saddle was found on the path. The path's largest rise is from the adsorbed complex to the products apart.", "values": [{"quantity": "barrier", "definition": "The energy of the saddle less that of the adsorbed complex. The path itself starts 0.52 eV above the latter, and no barrier between those two was calculated.", "eV": {"r²SCAN+rVV10": 1.75, "HSE06-D3(BJ)": 1.68, "rev-vdW-DF2": 1.52, "RPBE": 1.28, "ωB97M-V": 1.69}, "agreement": "The slab's 4 methods with dispersion span 0.23 eV, or 13% of r²SCAN+rVV10's value.", "zero_point_term_to_add_eV": {"r²SCAN+rVV10": -0.11}}, {"quantity": "saddle's energy from the gas", "definition": "The energy of the saddle less that of the reactants apart. It's negative where the saddle lies below the gas's level.", "eV": {"r²SCAN+rVV10": 0.58, "HSE06-D3(BJ)": 0.67, "rev-vdW-DF2": 0.54, "RPBE": 0.77, "ωB97M-V": 0.64}, "agreement": "The slab's 4 methods with dispersion agree on the sign, and span 0.13 eV, or 22% of r²SCAN+rVV10's value. RPBE, without dispersion, has the same sign as r²SCAN+rVV10.", "zero_point_term_to_add_eV": {"r²SCAN+rVV10": -0.04}}, {"quantity": "reverse barrier", "definition": "The energy of the saddle less that of intermediate 1. In RPBE, another of the path's saddles or minima gives a larger value, which is the one given.", "eV": {"r²SCAN+rVV10": 0.15, "HSE06-D3(BJ)": 0.15, "rev-vdW-DF2": 0.13, "RPBE": 0.07, "ωB97M-V": 0.13}, "agreement": "The slab's 4 methods with dispersion span 0.02 eV, or 13% of r²SCAN+rVV10's value.", "zero_point_term_to_add_eV": {"r²SCAN+rVV10": -0.01}}, {"quantity": "largest rise", "definition": "Each method's own largest rise from one state to a later one, between the reactants and the products, among the states that it calculated. In r²SCAN+rVV10 it's from the adsorbed complex to the products apart.", "eV": {"r²SCAN+rVV10": 2.05, "HSE06-D3(BJ)": 1.99, "rev-vdW-DF2": 1.79, "RPBE": 1.33, "ωB97M-V": 1.94}, "agreement": "The slab's 4 methods with dispersion span 0.26 eV, or 13% of r²SCAN+rVV10's value.", "zero_point_term_to_add_eV": {"r²SCAN+rVV10": -0.14}}, {"quantity": "adsorption energy", "definition": "The energy of the adsorbed complex less that of the reactants apart. It's negative where the gas binds, before it reacts. Only places near the reacting sites were searched.", "eV": {"r²SCAN+rVV10": -1.17, "HSE06-D3(BJ)": -1.01, "rev-vdW-DF2": -0.98, "RPBE": -0.51, "ωB97M-V": -1.04}, "agreement": "The slab's 4 methods with dispersion agree on the sign, and span 0.19 eV, or 16% of r²SCAN+rVV10's value. RPBE, without dispersion, has the same sign as r²SCAN+rVV10.", "zero_point_term_to_add_eV": {"r²SCAN+rVV10": 0.07}}, {"quantity": "reaction energy", "definition": "The energy of the products apart less that of the reactants apart. It's negative where the step releases energy. The surface after was relaxed from this path's end, and may not be in its lowest form.", "eV": {"r²SCAN+rVV10": 0.88, "HSE06-D3(BJ)": 0.98, "rev-vdW-DF2": 0.81, "RPBE": 0.82, "ωB97M-V": 0.9}, "agreement": "The slab's 4 methods with dispersion agree on the sign, and span 0.17 eV, or 19% of r²SCAN+rVV10's value. RPBE, without dispersion, has the same sign as r²SCAN+rVV10.", "zero_point_term_to_add_eV": {"r²SCAN+rVV10": -0.07}}, {"quantity": "reaction energy before anything leaves", "definition": "The energy of the path's end less that of the reactants apart.", "eV": {"r²SCAN+rVV10": 0.57, "HSE06-D3(BJ)": 0.68, "rev-vdW-DF2": 0.54, "RPBE": 0.7, "ωB97M-V": 0.66}, "agreement": "The slab's 4 methods with dispersion agree on the sign, and span 0.14 eV, or 25% of r²SCAN+rVV10's value. RPBE, without dispersion, has the same sign as r²SCAN+rVV10.", "zero_point_term_to_add_eV": {"r²SCAN+rVV10": -0.02}}, {"quantity": "desorption energy of what leaves", "definition": "The energy of the products apart less that of the path's end. It includes the surface's relaxation afterwards, and no barrier to it was searched for.", "eV": {"r²SCAN+rVV10": 0.31, "HSE06-D3(BJ)": 0.3, "rev-vdW-DF2": 0.28, "RPBE": 0.12, "ωB97M-V": 0.24}, "agreement": "The slab's 4 methods with dispersion agree on the sign, and span 0.07 eV, or 23% of r²SCAN+rVV10's value. RPBE, without dispersion, has the same sign as r²SCAN+rVV10.", "zero_point_term_to_add_eV": {"r²SCAN+rVV10": -0.05}}], "rate_constants": {"about": "log₁₀ of rates in s⁻¹ over one saddle at one site, by harmonic transition-state theory. Each takes its method's energies, and r²SCAN+rVV10's quantum vibrations of the atoms that the zero-point terms cover, with those under 50 cm⁻¹ raised to that. The spread is that of the methods with dispersion. It isn't the whole error, since tunnelling, other paths, anharmonic motion and the other atoms' entropy are left out. None is given where a barrier is too low for the theory, or from a molecule that the method binds by under 3kT. They haven't been checked against measurements, and aren't rates of growth or etching.", "tables": [{"of": "From the gas over the saddle. It's for a free site and an ideal gas at 1 Torr, and holds while adsorbed molecules mostly desorb again. None is given where they would mostly fill the site. The products lie above this saddle, so the whole step can be far slower.", "rates": [{"celsius": 200, "log10_per_second": {"r²SCAN+rVV10": null, "HSE06-D3(BJ)": -3.5, "rev-vdW-DF2": -2.2, "RPBE": -4.6, "ωB97M-V": -3.2}}, {"celsius": 300, "log10_per_second": {"r²SCAN+rVV10": -1.5, "HSE06-D3(BJ)": -2.3, "rev-vdW-DF2": -1.2, "RPBE": -3.1, "ωB97M-V": -2.1}, "spread_in_decades": 1.1}, {"celsius": 400, "log10_per_second": {"r²SCAN+rVV10": -0.7, "HSE06-D3(BJ)": -1.4, "rev-vdW-DF2": -0.4, "RPBE": -2.1, "ωB97M-V": -1.2}, "spread_in_decades": 1.0}]}, {"of": "From the adsorbed complex over the saddle. The molecule can desorb instead, so this doesn't rank gases by how readily they react. The products lie above this saddle, so the whole step can be far slower.", "rates": [{"celsius": 100, "log10_per_second": {"r²SCAN+rVV10": -8.4, "HSE06-D3(BJ)": -7.4, "rev-vdW-DF2": -5.3, "RPBE": -2.0, "ωB97M-V": -7.6}, "spread_in_decades": 3.1}, {"celsius": 200, "log10_per_second": {"r²SCAN+rVV10": -3.5, "HSE06-D3(BJ)": -2.8, "rev-vdW-DF2": -1.1, "RPBE": 1.5, "ωB97M-V": -2.9}, "spread_in_decades": 2.4}, {"celsius": 300, "log10_per_second": {"r²SCAN+rVV10": -0.3, "HSE06-D3(BJ)": 0.3, "rev-vdW-DF2": 1.7, "RPBE": 3.8, "ωB97M-V": 0.2}, "spread_in_decades": 2.0}, {"celsius": 400, "log10_per_second": {"r²SCAN+rVV10": 1.9, "HSE06-D3(BJ)": 2.4, "rev-vdW-DF2": 3.6, "RPBE": 5.4, "ωB97M-V": 2.3}, "spread_in_decades": 1.7}]}, {"of": "Backwards from intermediate 1 over the saddle. The molecule can desorb instead, so this doesn't rank gases by how readily they react.", "rates": [{"celsius": 100, "log10_per_second": {"r²SCAN+rVV10": 10.8, "HSE06-D3(BJ)": 10.9, "rev-vdW-DF2": 11.1, "RPBE": null, "ωB97M-V": 11.1}, "spread_in_decades": 0.3}, {"celsius": 200, "log10_per_second": {"r²SCAN+rVV10": 11.3, "HSE06-D3(BJ)": 11.3, "rev-vdW-DF2": 11.5, "RPBE": null, "ωB97M-V": 11.5}, "spread_in_decades": 0.2}, {"celsius": 300, "log10_per_second": {"r²SCAN+rVV10": 11.6, "HSE06-D3(BJ)": 11.6, "rev-vdW-DF2": 11.8, "RPBE": null, "ωB97M-V": 11.7}, "spread_in_decades": 0.2}, {"celsius": 400, "log10_per_second": {"r²SCAN+rVV10": 11.8, "HSE06-D3(BJ)": 11.8, "rev-vdW-DF2": 12.0, "RPBE": null, "ωB97M-V": 11.9}, "spread_in_decades": 0.2}]}]}, "notes": ["Where two minima follow each other on the path, the saddle between them wasn't located. They can differ in conformation or in bonding.", "A separate search over sites and conformers found no product of this equation alone that lies more than 0.05 eV below this path's."], "states": {"about": "All of these are r²SCAN+rVV10's, unless a key names another method. An atom's number is its place in the cell, and a bonded neighbour is any atom within about 1.3 times the sum of the covalent radii, which at a saddle can be a mere contact. Energies count from the surface before the step, with any arriving gas far away. An imaginary wavenumber is from DFT's curvature along a direction that the optimiser's model gave, so its size is a lower limit. Stiff vibrations are the harmonic ones above 1300 cm⁻¹, of the atoms around the reacting bonds alone. A slab's gap and edges are those of the whole thin slab at its k-points, surface states and underside included, so they aren't the material's own. Where a molecule has no bound empty level, its LUMO is a state of its box. The dipole is the whole cell's, and is positive where its positive end is on top.", "in_order": [{"state": "the surface before the step", "is": "a minimum", "lengths_Å": {"In138–Cl139": 2.38}, "stiff_vibrations_per_cm": [3776], "bonded_neighbours_Å": {"In138": "O128 2.05, O130 2.11, Cl140 2.31, Cl139 2.38", "Cl139": "In138 2.38"}, "bader_charges_e": {"In138": 1.77, "Cl139": -0.63}, "gap_eV": {"r²SCAN+rVV10": 1.71, "HSE06-D3(BJ)": 2.69}, "band_edges_from_the_vacuum_eV": {"r²SCAN+rVV10": {"highest_filled": -6.62, "lowest_empty": -4.91}, "HSE06-D3(BJ)": {"highest_filled": -7.31, "lowest_empty": -4.62}}, "dipole_e_Å": -0.89}, {"state": "the arriving gas", "is": "a molecule of H₂O", "lengths_Å": {"O141–H142": 0.96}, "stiff_vibrations_per_cm": [1642, 3811, 3913], "bonded_neighbours_Å": {"O141": "H142 0.96, H143 0.96", "H142": "O141 0.96"}, "bader_charges_e": {"O141": -1.13, "H142": 0.57}, "homo_lumo_gap_eV": {"r²SCAN+rVV10": 7.22, "HSE06-D3(BJ)": 7.97}}, {"state": "the adsorbed complex", "is": "a minimum off the path, the lowest that was found with the gas whole, which may lie at another site", "energy_eV": -1.17, "lengths_Å": {"O141–H142": 1.05, "O141–In138": 2.21, "H142–O125": 1.45}, "stiff_vibrations_per_cm": [1615, 2137, 3806, 3824], "bonded_neighbours_Å": {"O125": "In112 2.15, In105 2.20, In116 2.22", "In138": "O128 2.10, O130 2.16, O141 2.21, Cl140 2.37, Cl139 2.43", "O141": "H143 0.96, H142 1.05, In138 2.21", "H142": "O141 1.05"}, "bader_charges_e": {"O125": -1.27, "In138": 1.86, "O141": -1.25, "H142": 0.65, "sum over the atoms from the gas": 0.0}, "gap_eV": {"r²SCAN+rVV10": 1.77, "HSE06-D3(BJ)": 2.75}, "dipole_e_Å": -1.18}, {"state": "the path's start", "is": "a minimum", "energy_eV": -0.65, "lengths_Å": {"H142–Cl139": 2.68, "In138–O141": 2.4, "O141–H142": 0.97, "In138–Cl139": 2.43}}, {"state": "the saddle", "is": "a saddle", "energy_eV": 0.58, "lengths_Å": {"H142–Cl139": 1.29, "In138–O141": 2.04, "O141–H142": 2.57, "In138–Cl139": 4.2}, "angles_deg": {"O141–H142–Cl139": 130, "In138–Cl139–H142": 25, "H142–O141–In138": 83, "Cl139–In138–O141": 57}, "imaginary_wavenumber_per_cm": 292, "stiff_vibrations_per_cm": [2841, 3774, 3844], "bonded_neighbours_Å": {"In138": "O128 2.04, O141 2.04, O130 2.10, Cl140 2.33", "Cl139": "H142 1.29", "O141": "H143 0.96, In138 2.04", "H142": "Cl139 1.29"}, "bader_charges_e": {"In138": 1.83, "Cl139": -0.33, "O141": -1.23, "H142": 0.33}, "gap_eV": {"r²SCAN+rVV10": 1.71, "HSE06-D3(BJ)": 2.69}, "dipole_e_Å": -0.6}, {"state": "intermediate 1", "is": "a minimum", "energy_eV": 0.43, "lengths_Å": {"H142–Cl139": 1.31, "In138–O141": 2.02, "O141–H142": 3.82, "In138–Cl139": 4.0}, "stiff_vibrations_per_cm": [2533, 3767, 3846], "bonded_neighbours_Å": {"In138": "O141 2.02, O128 2.04, O130 2.10, Cl140 2.35", "Cl139": "H142 1.31", "O141": "H143 0.96, In138 2.02", "H142": "Cl139 1.31"}, "bader_charges_e": {"In138": 1.83, "Cl139": -0.4, "O141": -1.23, "H142": 0.36}, "gap_eV": {"r²SCAN+rVV10": 1.71, "HSE06-D3(BJ)": 2.69}, "dipole_e_Å": -0.53}, {"state": "the path's end", "is": "a minimum", "energy_eV": 0.57, "lengths_Å": {"H142–Cl139": 1.31, "In138–O141": 2.02, "O141–H142": 3.3, "In138–Cl139": 3.99}, "stiff_vibrations_per_cm": [2607, 3768, 3777], "bonded_neighbours_Å": {"In138": "O141 2.02, O128 2.04, O130 2.11, Cl140 2.35", "Cl139": "H142 1.31", "O141": "H143 0.96, In138 2.02", "H142": "Cl139 1.31"}, "bader_charges_e": {"In138": 1.83, "Cl139": -0.38, "O141": -1.24, "H142": 0.34}, "gap_eV": {"r²SCAN+rVV10": 1.71, "HSE06-D3(BJ)": 2.69}, "dipole_e_Å": -0.81}, {"state": "the surface after the step", "is": "a minimum", "lengths_Å": {"In138–O141": 2.04}, "stiff_vibrations_per_cm": [3770, 3847], "bonded_neighbours_Å": {"In138": "O141 2.04, O128 2.05, O130 2.11, Cl140 2.32", "O141": "H143 0.96, In138 2.04"}, "bader_charges_e": {"In138": 1.83, "O141": -1.24}, "gap_eV": {"r²SCAN+rVV10": 1.71, "HSE06-D3(BJ)": 2.69}, "band_edges_from_the_vacuum_eV": {"r²SCAN+rVV10": {"highest_filled": -6.31, "lowest_empty": -4.6}, "HSE06-D3(BJ)": {"highest_filled": -6.99, "lowest_empty": -4.3}}, "dipole_e_Å": -0.58}, {"state": "the leaving gas", "is": "a molecule of HCl", "lengths_Å": {"H142–Cl139": 1.28}, "stiff_vibrations_per_cm": [2971], "bonded_neighbours_Å": {"Cl139": "H142 1.28", "H142": "Cl139 1.28"}, "bader_charges_e": {"Cl139": -0.29, "H142": 0.29}, "homo_lumo_gap_eV": {"r²SCAN+rVV10": 7.77, "HSE06-D3(BJ)": 8.29}}]}, "structures": {"about": "Positions in Å of the reacting groups and the atoms that hold them, with the vacuum along +z. The slab is periodic in its plane, so two bonded atoms may be printed a cell apart. The minima and saddles are r²SCAN+rVV10's.", "the path's start": "O128 5.56 11.36 15.30; O130 3.19 12.11 16.45; In138 4.99 11.41 17.29; Cl139 6.84 12.75 18.13; Cl140 4.77 9.29 18.29; O141 3.98 12.21 19.31; H142 4.72 12.64 19.77; H143 3.85 11.37 19.78", "the saddle": "O128 5.58 11.37 15.30; O130 3.23 12.29 16.51; In138 5.10 11.71 17.26; Cl139 9.02 11.06 18.63; Cl140 5.21 10.14 18.98; O141 6.39 13.23 17.69; H142 7.77 11.34 18.76; H143 6.27 13.65 18.55", "the path's end": "O128 5.58 11.36 15.29; O130 3.28 12.34 16.53; In138 5.15 11.68 17.26; Cl139 6.75 12.11 20.88; Cl140 4.97 9.93 18.82; O141 6.45 13.17 17.67; H142 6.10 11.16 20.27; H143 6.69 13.22 18.60"}, "notes_on_the_results": {"doubts": ["The path's start lies 0.52 eV above the adsorbed complex. No path up to it was converged, so a higher saddle may lie there. Or a much easier way may start from that complex.", "At the saddle none of the step's own bonds is clearly forming or breaking: each is either well beyond a bond's length or little changed by the unstable mode, in which H142 moves most. So it's either a very loose saddle or that of another motion on the way, such as a group's turning. Values that rest on it are this path's, and a better path may lie lower."]}, "run_times": ["search for the lowest product with the learned potential PET-MAD and D3(BJ), 2 runs (142 to 143 atoms): 491 to 691 s each on 16 vCPUs (AMD EPYC, Intel Xeon).", "first guesses at the step's saddles with the learned potential PET-MAD and D3(BJ), 2 runs (142 to 143 atoms): 591 to 632 s each on 16 vCPUs (AMD EPYC).", "relaxations with a learned potential, and not DFT, 3 runs (140 to 143 atoms): 32 to 55 s each on one shared H100.", "checks of the proposed structures with the learned potential PET-MAD and D3(BJ), 3 runs (142 to 143 atoms): 34 to 350 s each on 8 vCPUs (AMD EPYC, Intel Xeon).", "r²SCAN+rVV10 relaxation in our DFT code, with the learned potential PET-MAD choosing the steps, 15 runs (138 to 143 atoms): 44 to 155 s each on 16 vCPUs (AMD EPYC, Intel Xeon).", "r²SCAN+rVV10 single point in our DFT code, with a search for lower electronic states, 19 runs (138 to 143 atoms): 71 to 328 s each on 16 vCPUs (AMD EPYC, AMD EPYC 9755, Intel Xeon).", "r²SCAN+rVV10 relaxation of a molecule in our DFT code, with the learned potential PET-MAD choosing the steps, 3 runs (2 to 4 atoms): 12 to 45 s each on 8 vCPUs (AMD EPYC, Intel Xeon).", "r²SCAN+rVV10 single point of a molecule in our DFT code, with a search for lower electronic states, 3 runs (2 to 4 atoms): 14 to 51 s each on 8 vCPUs (AMD EPYC, Intel Xeon).", "search for the step's paths with the learned potential PET-MAD and D3(BJ) (143 atoms): 11,602 s on 16 vCPUs (AMD EPYC).", "searches for saddles and their ends with a learned potential, and not DFT, 3 runs (143 atoms): 29 to 383 s each on one shared H100.", "turning groups about their bonds, with no energies: 2 s on 4 vCPUs (AMD EPYC).", "r²SCAN+rVV10 search for saddles and their ends in our DFT code, with the learned potential PET-MAD choosing the steps (143 atoms): 5,300 s on 16 vCPUs (AMD EPYC).", "rev-vdW-DF2 single point of a molecule in our DFT code, with a search for lower electronic states, 2 runs (2 to 3 atoms): 11 to 20 s each on 8 vCPUs (AMD EPYC, AMD EPYC 9755).", "RPBE single point of a molecule in our DFT code, with a search for lower electronic states, 2 runs (2 to 3 atoms): 6 s each on 8 vCPUs (AMD EPYC, AMD EPYC 9755).", "HSE06-D3(BJ) single point of a molecule in our DFT code, with a search for lower electronic states, 2 runs (2 to 3 atoms): 12 to 17 s each on 8 vCPUs (AMD EPYC).", "ωB97M-V single point of a molecule in our DFT code, with a search for lower electronic states, 2 runs (2 to 3 atoms): 34 to 47 s each on 8 vCPUs (AMD EPYC, AMD EPYC 9755).", "rev-vdW-DF2 single point in our DFT code, with a search for lower electronic states, 2 runs (140 to 143 atoms): 133 to 228 s each on 16 vCPUs (AMD EPYC, Intel Xeon).", "RPBE single point in our DFT code, with a search for lower electronic states, 2 runs (140 to 143 atoms): 82 to 91 s each on 16 vCPUs (Intel Xeon).", "HSE06-D3(BJ) single point in our DFT code, with a search for lower electronic states (140 atoms): 554 s on 16 vCPUs (AMD EPYC).", "ωB97M-V single point in our DFT code, with a search for lower electronic states, 2 runs (140 to 143 atoms): 37 to 40 s each on one H100.", "rev-vdW-DF2 single points on 4 structures in our DFT code, with a search for lower electronic states (143 atoms): 289 s on 16 vCPUs (AMD EPYC).", "RPBE single points on 4 structures in our DFT code, with a search for lower electronic states (143 atoms): 837 s on 16 vCPUs (Intel Xeon).", "HSE06-D3(BJ) single points on 4 structures in our DFT code, with a search for lower electronic states (143 atoms): 2,140 s on 16 vCPUs (Intel Xeon 6975P-C).", "ωB97M-V single points on 4 structures in our DFT code, with a search for lower electronic states (143 atoms): 10,704 s on 16 vCPUs (Intel Xeon).", "r²SCAN+rVV10 force constants by finite differences in our DFT code, 6 runs (140 to 143 atoms): 328 to 682 s each on 16 vCPUs (AMD EPYC).", "r²SCAN+rVV10 force constants by finite differences in our DFT code, 2 runs (2 to 3 atoms): 35 to 48 s each on 8 vCPUs (AMD EPYC, AMD EPYC 9755).", "HSE06-D3(BJ) single point in our DFT code, with a search for lower electronic states (143 atoms): 18 s on one H100."]}